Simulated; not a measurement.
{"formula": "LiEuH3", "space_group": "Pm-3m", "property": "magnetic moments under pressure", "method": {"name": "r²SCAN, from cells of slightly less and more volume with the shape and atoms relaxed, at 0 K", "program": "dft", "known_error": "In our tests of r²SCAN on three strongly magnetic metals, the net moment's fall with pressure was within 12% of the measured one in two of them, but three times too small in YFe₂, and in 29 crystals whose d ln m/d ln V was 1 or more, another meta-GGA found no magnetic order in half, and typically differed by a factor of two in the rest."}, "notes": ["The remaining notes are on the crystal's structure and ground state.", "r²SCAN can make the volume of a compound of divalent Eu 5% too small.", "r²SCAN can choose the wrong magnetic order in a metal."], "caution": "The crystal's structure or ground state is in some doubt; see the notes after the results.", "structure": {"cell": {"a": 3.72}, "sites": [["Li", "1a", 0, 0, 0], ["Eu", "1b", 0.5, 0.5, 0.5], ["H", "3d", 0.5, 0, 0]], "relaxed_in": "r²SCAN", "starting_structure": "a measured one, of the deuterated compound, from the Crystallography Open Database"}, "values": {"log_moment_slope_with_log_volume": 0.0, "hydrostatic_bulk_modulus_GPa": 48.6}, "ground_state": {"method": "r²SCAN", "program": "dft", "energy_above_hull_meV_per_atom": 0, "magnetic_order": "ferromagnetic"}, "notes_on_the_results": {"notes": ["With 2% less and more volume (steps of 0.02 in ln V), and the shape and atoms relaxed, in the same magnetic order, the pressure changes by +1.01 and −0.94 GPa, which is a bulk modulus of 48.6 GPa.", "The integral of the spin density's size, which is 1.43 μB per atom, changes by 0.00% when squeezed and by 0.00% when stretched, so d ln m/d ln V is 0.00. The net moment doesn't change.", "The remaining notes are on the crystal's structure and ground state.", "Its volume ends 5% smaller than in the measured structure from which it began, which is beyond the usual error.", "r²SCAN puts europium's filled 4f states too high, which often closes a gap, and then makes its magnetic order unreliable. In that functional the crystal's electrons nearly fill whole bands, so the real one may well be a semiconductor."]}, "run_times": {"this_property": ["r²SCAN relaxation in a fixed cell, 3 runs (5 atoms, 13×13×13 k-mesh, spin-polarised, 1 step): 6 to 9 s each on 16 vCPUs (AMD EPYC), summing to 23 s."]}}